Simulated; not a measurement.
{"formula": "MgCr2Pt9", "space_group": "P4/mmm", "property": "orbital make-up of the electronic states", "method": {"name": "r²SCAN, with Löwdin's projections of the states", "program": "our DFT code", "known_error": "In our tests on 61 crystals, our DFT code and VASP agreed within 0.05 eV on a centre and 1 point on a share nine times in ten, but another choice of orbitals often changes a share by 10 to 60% of itself, and typically moves a centre by 0.1 eV, or by 0.3 for an early metal's d and 0.7 for a metal's p."}, "notes": ["Our DFT code projects the states on free atoms' orbitals, made orthogonal by Löwdin's method, and our own script averages over energy, so counts and shares are approximate.", "A shell's centre is the mean energy of the middle 80% of its filled states, over all its element's atoms, and its marks are the means around their 10% and 90% points. Its count includes its share of the bonds, so a formally empty shell has one too.", "Energies are from the Fermi level, and states are counted down to −12 eV, or −17 for Cr 3d. A shell may have gaps between its marks, so its centre is a mean and needn't be a level. Weight in a distant band can pull a mark far out, and the centre too.", "Densities of states are of both spins, and are converged to about 5%, except beside narrow peaks and in dips. Those at the Fermi level are averaged over about 0.1 eV, so beside a steep edge they take in its tail.", "The rest of the states lies in shells that aren't named, such as most elements' outer s, or in no orbital, as between the atoms. Most metals' empty p shells aren't projected on, so their neighbours' counts and shares take in part of that weight.", "These states are calculated without spin–orbit coupling, which would split Pt 5d.", "The remaining notes are on the crystal's structure and ground state.", "r²SCAN can give a metal moments that are too large, or that the real one lacks, and can choose the wrong order."], "caution": "The crystal's structure or ground state is in some doubt; see the notes after the results.", "values": {"filled_shells": {"Cr 3d": {"electrons_per_atom": 4.9, "centre_eV": -2.07, "lower_mark_eV": -5.3, "upper_mark_eV": -0.3}, "Pt 5d": {"electrons_per_atom": 9.0, "centre_eV": -3.56, "lower_mark_eV": -6.0, "upper_mark_eV": -1.1}}, "states_at_the_fermi_level_per_eV_per_atom": 0.96, "mean_states_per_eV_per_atom_in_ranges_from_the_fermi_level": {"−1.5 to 0 eV": 0.99, "−0.3 to 0 eV": 1.02, "0 to 0.3 eV": 0.91, "0 to 1.5 eV": 0.45}, "shares_at_the_fermi_level_percent": {"Pt 5d": 73, "Cr 3d": 19, "the rest": 7}, "states_at_the_fermi_level_per_eV_per_atom_of_its_element": {"Cr 3d": 1.12, "Pt 5d": 0.94}}, "structure": {"cell": {"a": 3.907, "c": 11.729}, "sites": [["Mg", "1a", 0, 0, 0], ["Cr", "2g", 0, 0, 0.3347], ["Pt", "1c", 0.5, 0.5, 0], ["Pt", "2e", 0, 0.5, 0.5], ["Pt", "2h", 0.5, 0.5, 0.334], ["Pt", "4i", 0, 0.5, 0.1694]], "relaxed_in": "r²SCAN", "starting_structure": "a calculated one from the Alexandria database"}, "ground_state": {"method": "r²SCAN", "program": "our DFT code", "energy_above_hull_meV_per_atom": 0, "magnetic_order": "antiferromagnetic"}, "notes_on_the_results": {"notes": ["Within 1.5 eV of the Fermi level the density of states, per eV and atom and averaged over about 0.1 eV, is highest (1.08) at −1.25 eV. Within 1.5 eV of the Fermi level it is lowest (0.14) at the upper end of that range.", "The remaining notes are on the crystal's structure and ground state.", "A non-collinear magnetic order, of which none was calculated, is likely to be lower.", "In its magnetic order, a distortion shifts atoms by up to 0.03 Å, which is averaged out in the structure that is given."]}, "run_times": {"this_property": ["Our DFT code, r²SCAN single point with density of states (48 atoms, 81 k-points, 510-point k-mesh for the density of states, spin-polarised): 11 min on 16 vCPUs (AMD EPYC)."]}}